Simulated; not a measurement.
{"formula": "Ba2OSe", "space_group": "I-42d", "property": "relaxed structure and formation energy", "method": {"name": "r²SCAN+rVV10", "program": "dft"}, "notes": ["A learned potential took the relaxation's first steps, and DFT finished it. No distortion of lower symmetry was looked for, except any that an order of spins or orbitals brings, so the crystal may be unstable against one.", "The hull is built from a list of measured and predicted phases of these elements, in the same method. Most of those were relaxed by a learned potential and then loosely by DFT, which in a few left the potential's cell as it was.", "The formation energy is relative to bcc Ba, O₂ molecules and trigonal Se.", "The gap in r²SCAN+rVV10 is typically 20 to 30% too narrow, by our tests."], "values": {"formation_energy_eV_per_atom": -2.489, "energy_above_hull_meV_per_atom": 123, "cohesive_energy_eV_per_atom": 4.99, "band_gap_eV": 2.9, "gap_is_direct": false, "least_direct_gap_eV": 3.0, "density_g_per_cm3": 5.19, "volume_Å3_per_atom": 29.58, "magnetic_order": "none", "dimensions_of_bonding": 3, "is_polar": false, "nearest_neighbours_Å": {"Ba–O": 2.53, "Ba–Se": 3.24}, "neighbours": {"Ba": "2 O at 2.53 Å (116° apart), 4 Se (2 at 3.24 and 2 at 3.90 Å) and 4 Ba at 3.87 Å [distorted BaO₂Se₄ trigonal prism]", "O": "4 Ba at 2.53 Å", "Se": "8 Ba (4 at 3.24 and 4 at 3.90 Å)"}, "lowest_mixture_of_other_formulas": [{"formula": "BaO", "space_group": "Fm-3m", "share_of_atoms": 0.5, "formation_energy_eV_per_atom": -2.831, "structure_is_from": "the Materials Project"}, {"formula": "BaSe", "space_group": "Fm-3m", "share_of_atoms": 0.5, "formation_energy_eV_per_atom": -2.395, "structure_is_from": "the Materials Project"}], "energy_above_that_mixture_meV_per_atom": 123}, "structure": {"cell": {"a": 7.501, "c": 8.413}, "sites": [["Ba", "8d", 0.1775, 0.25, 0.125], ["O", "4a", 0, 0, 0], ["Se", "4b", 0, 0, 0.5]], "relaxed_in": "r²SCAN+rVV10", "before_relaxation": {"source": "a calculated one from the Alexandria database", "space_group": "I-42d", "cell": {"a": 7.53, "c": 9.008}, "sites": [["Ba", "8d", 0.1809, 0.25, 0.125], ["O", "4a", 0, 0, 0], ["Se", "4b", 0, 0, 0.5]]}}, "notes_on_the_results": {"notes": ["Through its 2 O and 4 Se, Ba shares edges with 12 Ba, and corners with 10 Ba (Ba–Se–Ba 131 to 143°).", "Another structure of this formula, one built by analogy with a form of Ba₂OTe, in space group P4/nmm, lies 95 meV per atom below the crystal. That structure has a formation energy of −2.584 eV per atom and 29.1 Å³ per atom, and is listed with 8 atoms in its primitive cell. On its own mesh of k-points, that structure's gap is 2.4 eV in r²SCAN+rVV10.", "No moments survive from a start with parallel spins.", "The band gap is indirect, from the zone-boundary point k = (0.5, 0, 0.5) to Γ. The least direct gap lies at Γ. Here k is in the reciprocal axes of the conventional cell."], "on_the_method": {"known_error": "On compounds with a large volume per atom in our tests, it missed measured formation enthalpies by 0.06 eV per atom and volumes by 1.7% on average. Its competing phases and elements may have used any of our builds. Put on one zero, their energies agreed within 0.13 meV per atom in nine of ten, but about one magnetic run in fifty ended in another state."}}, "run_times": {"relaxation_and_ground_state": ["The learned potential PET-MAD, first guess at the structure, which DFT may not use (8 atoms): 7 s on 4 vCPUs (AMD EPYC).", "r²SCAN+rVV10 single point, 2 runs (8 atoms): 14 s (45 k-points, spin-polarised) and 18 s (192 k-points) on 4 vCPUs (Intel Xeon).", "r²SCAN+rVV10 relaxation (8 atoms, 45 k-points, 5 steps): 15 s on 4 vCPUs (Intel Xeon).", "r²SCAN+rVV10 single point with band energies, 2 runs (8 atoms, 45 k-points): 15 s (bands at 15 k-points) and 34 s (bands at 35 k-points) on 4 vCPUs (Intel Xeon).", "Together these used 6.9 vCPU-minutes."]}}